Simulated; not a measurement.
{"property": "hyperfine couplings of a paramagnetic defect, as ESR and ENDOR would see them", "host": "α-quartz SiO₂", "formula": "SiO2", "defect": "an interstitial O", "symbol": "O_i", "charge": 1, "spin_S": "1/2", "method": "Every coupling is calculated by DFT, and not measured, in the plane-wave PAW program VASP 6.6.1 (a patched build), with the tensors as in Szász, Hornos, Marsman and Gali (Phys. Rev. B 88, 075202). Each is under its method's name: the screened hybrid HSE06; DD-PBE0, an unscreened hybrid with a share of 1/ε∞ = 0.417 of exact exchange (with ε∞ from r²SCAN in our DFT code); the meta-GGA r²SCAN; or the GGA PBEsol. With less exact exchange a trapped carrier tends to spread further. The cell has 144 sites, on r²SCAN's lattice from our DFT code, with the Γ point alone, a cutoff of 400 eV and the PAW files O and Si_GW. The starting structure and the spin came from an earlier search over sites, shapes and spins, in r²SCAN and HSE06 in our DFT code. HSE06 relaxed it at that spin, aiming at forces under 0.05 eV/Å. Each method was then made self-consistent at that one structure and spin, from HSE06's orbitals. The contact term includes VASP's perturbative term for the core's polarisation at O, which VASP finds with a GGA's potential in every method. It leaves out the frozen core's polarisation at Si. The calculation is scalar-relativistic, with no spin–orbit coupling, and so has no g shift and no orbital term. It has no vibrations either. Nuclear spins, moments and abundances are from EasySpin's table, after Stone (IAEA INDC(NDS)-0658 and 0650).", "lab_check": "For nuclei other than transition-metal guests' own, the method passed its check against 73 measured couplings of 45 centres: HSE06's median error in a coupling's size was 7%, with 65 within 30%. DD-PBE0's was 7%, r²SCAN's 10% and PBEsol's 19%. HSE06's median error in 16 measured quadrupole couplings' sizes was 8%, and 58 of 71 centres had the point group of their source's model. Signs weren't checked, and many of the measured values were read from abstracts or from others' tables. Another 8 measured centres have no finished calculation.", "known_error": "In tests in HSE06 on a few centres, the largest coupling of the atom with the most spin changed by up to 7% in a cell twice as large (5 centres, in SiC, AlN, Si₃N₄ and HfO₂), by up to 3% with a higher cutoff and finer grids (9 centres), and by under 1% when relaxed further (10). In the first two of those tests, weaker couplings changed by up to 11% and 6%. All of those were at the Γ point. For five more centres in smaller cells of InGaZnO₄, In₂O₃ and ZnO, three of them at a mean-value point, the higher cutoff and finer grids changed none by over 4%. In narrower gaps the spin reaches further, and the errors are larger: for Se⁺ in Si, in PBEsol, 512 sites on a mesh changed the nearest Si's coupling by about 20%, and a weaker one by over a factor of two. Each PAW file was tested on a few small radicals or free ions, against all-electron X2C in PySCF in the same functional, with the coupling's operator by our own code. Each isotope below has VASP's error in a for the worst test with s-like spin, and for the worst with pure p or d spin, whose a comes from polarisation alone, where there was such a test. Those errors are percentages of the all-electron HSE06 value, and a positive one lies on the side away from zero. With p or d spin, much of r²SCAN's and PBEsol's difference from HSE06 in a is this error in the core's treatment, so b and the atoms' spins compare the functionals more fairly. The field gradients weren't tested in that way. Quadrupole couplings of B, Zn, Ga, Ge and In may be somewhat off. Searching 61 defects again, with three times the random moves, found a lower state at 7 of their 183 stable charges (4%).", "definitions": "Couplings are for H = S·A·I, with the state's whole spin S, and include the sign of the isotope's magnetic moment. The isotropic part a is the contact term. The axial part b is half of the dipolar principal value of largest size, so an axial tensor has a + 2b along its axis and a − b across it. At g = 2, 28.0 MHz splits a line by 1 mT. Vzz is the electric field gradient's principal value of largest size, and η is |Vxx − Vyy|/|Vzz|. In the methods other than HSE06, b and Vzz are from the principal values whose axes lie nearest to HSE06's. An atom's spin is the net spin, in electrons, of all the space that is nearer to it than to any other atom, so a vacancy's is shared among its neighbours. The parts by angular momentum are those within its PAW sphere, which misses much of a diffuse orbital and can take in some of a neighbour's. Places are in Å from the defect's middle. They and the axes are in the Cartesian frame of the primitive cell below. A small v is a vacancy.", "structure_in_HSE06": {"in_words": "One O lies 0.91 Å from a 2-fold site of O, with 1 O at 1.31 Å and 1 Si at 1.77 Å. Of the host's other atoms, these have drawn apart: Si–O from 1.62 to 2.65 Å.", "atoms_as_element_x_y_z_spin": ["O 0.00 0.00 0.00 0.47", "O -0.45 -1.15 0.44 0.47", "Si 1.27 -0.02 -1.23 0.00", "O 0.71 1.29 -1.92 0.02"]}, "spin_on_all_atoms_by_element": {"HSE06": {"O": 1.0, "Si": -0.01}, "DD-PBE0": {"O": 1.01, "Si": -0.01}, "r²SCAN": {"O": 1.01, "Si": -0.01}, "PBEsol": {"O": 1.0, "Si": 0.0}}, "isotopes": {"¹⁷O": {"I": "5/2", "γ/2π_MHz/T": -5.774, "Q_barn": -0.0256, "natural_abundance_percent": 0.038, "tests_on_radicals": {"with s-like spin": {"all_electron_a_in_HSE06_MHz": -275, "VASP's_error_percent": {"HSE06": 3, "r²SCAN": 15, "PBEsol": 6}}, "with pure p spin": {"all_electron_a_in_HSE06_MHz": -58.8, "VASP's_error_percent": {"HSE06": 5, "r²SCAN": 69, "PBEsol": 19}}, "VASP's_error_in_b_in_HSE06_percent": 2}}, "²⁹Si": {"I": "1/2", "γ/2π_MHz/T": -8.465, "natural_abundance_percent": 4.6832, "tests_on_radicals": {"with s-like spin": {"all_electron_a_in_HSE06_MHz": -416, "VASP's_error_percent": {"HSE06": 1, "r²SCAN": -5, "PBEsol": 2}}, "with pure p spin": {"all_electron_a_in_HSE06_MHz": -145, "VASP's_error_percent": {"HSE06": 3, "r²SCAN": -15, "PBEsol": 8}}, "VASP's_error_in_b_in_HSE06_percent": -1}}}, "about_the_shells": "No symmetry was imposed on the runs. The approximate point group has those of the crystal's operations that keep the nearby atoms within 0.07 Å (0.2 Å in a flexible network, if its bonds match), and the main spins and their couplings within 15%, in HSE06 or on a mesh if one was run. Spins and tensors are averaged over it, since the supercell and its k-point often have less symmetry than the defect. Where they split like nuclei by more than that, the group found is too low. A shell is the nuclei of one element that lie about as far from the defect's middle and whose principal values match within about 5% of the largest, by symmetry or by chance. Its values are their mean, and its place, neighbours and axis are those of one of them. Only the defect's own atoms, those with the most spin and the most strongly coupled are given, and none that lies nearly as close to the defect's image in the next cell. The values are for one frozen structure, whose spin can be gathered on fewer atoms than ESR finds. A real centre that hops or tunnels between like distortions shows their average, and one on another of the host's sites may differ.", "approximate_point_group": "C1", "shells": [{"nucleus": "¹⁷O", "count": 1, "role": "the defect's own", "place_Å": "0.00 0.00 0.00", "from_the_nearest_atom_with_the_most_spin_Å": 1.31, "neighbours": "1 O at 1.31 Å and 1 Si at 1.77 Å", "spin_on_each_atom": {"HSE06": 0.472, "DD-PBE0": 0.483, "r²SCAN": 0.452, "PBEsol": 0.425}, "spin_in_its_sphere_in_HSE06": {"s": 0.008, "p": 0.398}, "isotropic_a_MHz": {"HSE06": -44.8, "DD-PBE0": -61.4, "r²SCAN": -63.3, "PBEsol": -19.2}, "core's_part_of_a_in_HSE06_MHz": 70.3, "axial_b_MHz": {"HSE06": -85.9, "DD-PBE0": -88.9, "r²SCAN": -82.4, "PBEsol": -74.8}, "principal_values_in_HSE06_MHz": [-217, 42.7, 39.4], "axis_of_b_in_HSE06": "0.61 0.07 0.79", "quadrupole_coupling_eQVzz/h_MHz": {"HSE06": -13.5, "DD-PBE0": -13.6, "r²SCAN": -13.6, "PBEsol": -13.3}, "η_in_HSE06": 0.83}, {"nucleus": "¹⁷O", "count": 1, "role": "the one with the most spin in HSE06", "place_Å": "-0.45 -1.15 0.44", "neighbours": "1 O at 1.31 Å and 1 Si at 1.78 Å", "spin_on_each_atom": {"HSE06": 0.475, "DD-PBE0": 0.487, "r²SCAN": 0.455, "PBEsol": 0.431}, "spin_in_its_sphere_in_HSE06": {"s": 0.008, "p": 0.397}, "isotropic_a_MHz": {"HSE06": -41.3, "DD-PBE0": -57.8, "r²SCAN": -59.0, "PBEsol": -16.3}, "core's_part_of_a_in_HSE06_MHz": 70.3, "axial_b_MHz": {"HSE06": -85.8, "DD-PBE0": -89.2, "r²SCAN": -82.4, "PBEsol": -74.9}, "principal_values_in_HSE06_MHz": [-213, 46.3, 42.7], "axis_of_b_in_HSE06": "0.55 0.08 0.83", "quadrupole_coupling_eQVzz/h_MHz": {"HSE06": -13.6, "DD-PBE0": -13.8, "r²SCAN": -13.9, "PBEsol": -13.4}, "η_in_HSE06": 0.74}, {"nucleus": "²⁹Si", "count": 1, "place_Å": "1.27 -0.02 -1.23", "from_the_nearest_atom_with_the_most_spin_Å": 2.65, "neighbours": "4 O at 1.58 to 1.77 Å", "spin_on_each_atom": {"HSE06": -0.003, "DD-PBE0": -0.004, "r²SCAN": -0.005, "PBEsol": -0.003}, "spin_in_its_sphere_in_HSE06": {"s": -0.002, "p": -0.004, "d": -0.001}, "isotropic_a_MHz": {"HSE06": 12.5, "DD-PBE0": 13.1, "r²SCAN": 15.3, "PBEsol": 12.7}, "axial_b_MHz": {"HSE06": -0.68, "DD-PBE0": -0.64, "r²SCAN": -0.47, "PBEsol": -0.56}, "principal_values_in_HSE06_MHz": [13.6, 12.9, 11.2], "axis_of_b_in_HSE06": "0.79 0.21 -0.58"}, {"nucleus": "²⁹Si", "count": 1, "place_Å": "-1.98 -0.60 1.16", "from_the_nearest_atom_with_the_most_spin_Å": 1.78, "neighbours": "4 O at 1.57 to 1.78 Å", "spin_on_each_atom": {"HSE06": -0.002, "DD-PBE0": -0.002, "r²SCAN": -0.003, "PBEsol": -0.001}, "spin_in_its_sphere_in_HSE06": {"s": -0.001, "p": -0.003}, "isotropic_a_MHz": {"HSE06": 11.8, "DD-PBE0": 12.7, "r²SCAN": 14.2, "PBEsol": 11.6}, "axial_b_MHz": {"HSE06": -0.73, "DD-PBE0": -0.66, "r²SCAN": -0.59, "PBEsol": -0.67}, "principal_values_in_HSE06_MHz": [12.7, 12.3, 10.3], "axis_of_b_in_HSE06": "0.77 -0.11 -0.63"}, {"nucleus": "¹⁷O", "count": 1, "place_Å": "0.71 1.29 -1.92", "from_the_nearest_atom_with_the_most_spin_Å": 3.59, "neighbours": "2 Si at 1.58 to 1.64 Å", "spin_on_each_atom": {"HSE06": 0.02, "DD-PBE0": 0.014, "r²SCAN": 0.03, "PBEsol": 0.037}, "spin_in_its_sphere_in_HSE06": {"p": 0.018}, "isotropic_a_MHz": {"HSE06": -0.78, "DD-PBE0": -1.02, "r²SCAN": -2.34, "PBEsol": -0.41}, "core's_part_of_a_in_HSE06_MHz": 3.16, "axial_b_MHz": {"HSE06": -4.19, "DD-PBE0": -3.24, "r²SCAN": -5.87, "PBEsol": -6.61}, "principal_values_in_HSE06_MHz": [-9.16, 3.52, 3.31], "axis_of_b_in_HSE06": "0.65 0.56 -0.52", "quadrupole_coupling_eQVzz/h_MHz": {"HSE06": -5.28, "DD-PBE0": -5.43, "r²SCAN": -4.97, "PBEsol": -4.88}, "η_in_HSE06": 0.26}, {"nucleus": "¹⁷O", "count": 1, "place_Å": "2.55 0.10 -0.33", "from_the_nearest_atom_with_the_most_spin_Å": 3.34, "neighbours": "2 Si at 1.58 to 1.64 Å", "spin_on_each_atom": {"HSE06": 0.015, "DD-PBE0": 0.01, "r²SCAN": 0.022, "PBEsol": 0.028}, "spin_in_its_sphere_in_HSE06": {"p": 0.013}, "isotropic_a_MHz": {"HSE06": -1.23, "DD-PBE0": -1.44, "r²SCAN": -2.28, "PBEsol": -0.61}, "core's_part_of_a_in_HSE06_MHz": 2.28, "axial_b_MHz": {"HSE06": -3.03, "DD-PBE0": -2.31, "r²SCAN": -4.28, "PBEsol": -4.9}, "principal_values_in_HSE06_MHz": [-7.29, 1.84, 1.76], "axis_of_b_in_HSE06": "0.86 -0.06 -0.50", "quadrupole_coupling_eQVzz/h_MHz": {"HSE06": -5.53, "DD-PBE0": -5.65, "r²SCAN": -5.23, "PBEsol": -5.15}, "η_in_HSE06": 0.2}, {"nucleus": "²⁹Si", "count": 1, "place_Å": "-4.17 -0.31 -0.86", "from_the_nearest_atom_with_the_most_spin_Å": 4.03, "neighbours": "4 O at 1.60 to 1.63 Å", "spin_on_each_atom": {"HSE06": 0.0, "DD-PBE0": 0.0, "r²SCAN": 0.0, "PBEsol": 0.0}, "isotropic_a_MHz": {"HSE06": 0.73, "DD-PBE0": 0.77, "r²SCAN": 0.95, "PBEsol": 0.81}, "axial_b_MHz": {"HSE06": -0.2, "DD-PBE0": -0.2, "r²SCAN": -0.19, "PBEsol": -0.19}, "principal_values_in_HSE06_MHz": [0.96, 0.9, 0.34], "axis_of_b_in_HSE06": "0.97 -0.10 0.21"}, {"nucleus": "²⁹Si", "count": 1, "place_Å": "3.39 -0.52 0.94", "from_the_nearest_atom_with_the_most_spin_Å": 3.92, "neighbours": "4 O at 1.60 to 1.64 Å", "spin_on_each_atom": {"HSE06": 0.0, "DD-PBE0": 0.0, "r²SCAN": 0.0, "PBEsol": 0.0}, "isotropic_a_MHz": {"HSE06": 0.55, "DD-PBE0": 0.47, "r²SCAN": 0.9, "PBEsol": 0.87}, "axial_b_MHz": {"HSE06": -0.28, "DD-PBE0": -0.28, "r²SCAN": -0.28, "PBEsol": -0.27}, "principal_values_in_HSE06_MHz": [0.85, 0.81, -0.01], "axis_of_b_in_HSE06": "0.98 -0.06 0.21"}], "agreement_between_methods": {"about": "Each is against HSE06. The overlap is 1 − Σ|s − s′|/Σ(|s| + |s′|) over all atoms, and is 1 where their spins are the same. The counts and the mean are over the shells above that have a principal value of 5 MHz or more in HSE06, and the mean is of the changes' sizes, in the principal value whose axis lies nearest to that of HSE06's largest.", "DD-PBE0": {"overlap_of_the_atoms'_spins": 0.98, "shells_with_the_same_sign_of_a": "6 of 6", "same_strongest_shell": true, "mean_change_in_the_largest_principal_value_percent": 11}, "r²SCAN": {"overlap_of_the_atoms'_spins": 0.96, "shells_with_the_same_sign_of_a": "6 of 6", "same_strongest_shell": true, "mean_change_in_the_largest_principal_value_percent": 25}, "PBEsol": {"overlap_of_the_atoms'_spins": 0.91, "shells_with_the_same_sign_of_a": "6 of 6", "same_strongest_shell": true, "mean_change_in_the_largest_principal_value_percent": 23}}, "host_crystal": {"space_group": "P3_221", "primitive_cell_Å": ["4.9192 0.0000 0.0000", "-2.4596 4.2602 0.0000", "0.0000 0.0000 5.4160"], "supercell_matrix": [[-2, 1, 0], [-2, -3, 0], [2, 1, 2]], "nearest_image_Å": 13}, "run_times": ["a rough start in PBEsol or PBEsol+U, an HSE06 relaxation, and the couplings in HSE06 and then in the three other methods, in VASP (145 atoms): 5,215 s on 16 vCPUs (AMD EPYC)."]}